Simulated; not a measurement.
{"formula": "Na2CdSnS4", "space_group": "I-4", "property": "Seebeck coefficient against doping and temperature", "of": {"carriers": "electrons"}, "method": {"name": "Boltzmann equation at a constant relaxation time, on HSE06's bands with spin–orbit coupling, as our own script fitted them to its levels and r²SCAN's", "program": "The DFT code and BoltzTraP2 26.3.1", "known_error": "In our only tests with gaps over 1 eV in r²SCAN, on three oxides and TiCoSb, whose gaps reach 2.2 eV, it fell short of all 14 measured coefficients, typically by a third."}, "notes": ["BoltzTraP2 interpolated the bands from 169 k-points that symmetry leaves distinct, and misses further points near the edges by about 1 meV.", "Each mass is that of one parabolic band with as many electrons and the same conductivity or Seebeck coefficient.", "The values without an axis are for grains of all orientations side by side.", "While one sign of carrier conducts, the coefficient depends on how the relaxation time changes with energy, and not on its length. The second set of values has scattering in proportion to the density of states, which in doped crystals missed measurements by more, nearly always falling short, and sometimes had the wrong sign.", "The highest power factor is sought among the dopings of 10¹⁷ to 10²¹ per cm³ that give the coefficient the carriers' own sign, and leave the Fermi level within 0.5 eV of the gap.", "Doping only moves the Fermi level in the static crystal's bands, which is crude at 10²¹ per cm³. Phonon drag and polarons are left out, and whether the crystal can be so doped or so heated isn't calculated.", "The remaining notes are on the crystal's structure and ground state.", "The gap in r²SCAN+rVV10 is typically 20 to 30% too narrow, by our tests."], "caution": "Some of these results are doubtful; see the notes after them.", "values": {"net_doping_per_cm3": [1e+18, 1e+19, 1e+20, 1e+21], "seebeck_coefficient_microvolt_per_K": {"300 K": [-345, -162, -46, null], "600 K": [-437, -244, -89, null], "900 K": [-492, -296, -125, null]}, "seebeck_coefficient_with_scattering_by_density_of_states_microvolt_per_K": {"300 K": [-294, -120, -21, null], "600 K": [-382, -192, -47, null], "900 K": [-434, -239, -72, null]}, "seebeck_coefficient_by_axis_microvolt_per_K": {"a": {"300 K": [-346, -162, -46, null], "600 K": [-437, -244, -89, null], "900 K": [-492, -297, -126, null]}, "c": {"300 K": [-345, -162, -45, null], "600 K": [-436, -243, -88, null], "900 K": [-490, -295, -123, null]}}, "conductivity_over_relaxation_time_1e18_per_ohm_m_s": {"300 K": [0.086, 0.84, 7.2, null], "600 K": [0.08, 0.79, 7.0, null], "900 K": [0.075, 0.74, 6.6, null]}, "conductivity_over_relaxation_time_by_axis_1e18_per_ohm_m_s": {"a": {"300 K": [0.086, 0.84, 7.3, null], "600 K": [0.081, 0.79, 7.0, null], "900 K": [0.075, 0.74, 6.6, null]}, "c": {"300 K": [0.086, 0.84, 7.1, null], "600 K": [0.08, 0.79, 6.9, null], "900 K": [0.074, 0.73, 6.5, null]}}, "fermi_level_above_the_conduction_band_bottom_eV": {"300 K": [-0.04, 0.04, 0.22, null], "600 K": [-0.13, 0.0, 0.21, null], "900 K": [-0.25, -0.06, 0.19, null]}, "conductivity_mass_in_electron_masses": {"300 K": [0.33, 0.34, 0.39, null], "600 K": [0.35, 0.36, 0.4, null], "900 K": [0.38, 0.38, 0.43, null]}, "seebeck_mass_in_electron_masses": {"300 K": [0.31, 0.32, 0.33, null], "600 K": [0.32, 0.32, 0.34, null], "900 K": [0.33, 0.33, 0.34, null]}, "highest_power_factor_over_relaxation_time_1e10_W_per_m_K2_s": {"300 K": 2.3, "600 K": 6.0, "900 K": 10}, "doping_at_that_power_factor_per_cm3": {"300 K": 1e+19, "600 K": 4e+19, "900 K": 7e+19}, "seebeck_coefficient_at_that_power_factor_microvolt_per_K": {"300 K": -136, "600 K": -139, "900 K": -144}, "gap_of_these_bands_eV": 2.97}, "structure": {"cell": {"a": 6.538, "c": 9.685}, "sites": [["Na", "2a", 0, 0, 0], ["Na", "2c", 0, 0.5, 0.25], ["Cd", "2b", 0, 0, 0.5], ["Sn", "2d", 0, 0.5, 0.75], ["S", "8g", 0.2122, 0.2657, 0.6243]], "relaxed_in": "r²SCAN+rVV10", "starting_structure": "a calculated one from the Materials Project"}, "ground_state": {"method": "r²SCAN+rVV10", "program": "dft", "energy_above_hull_meV_per_atom": 49, "magnetic_order": "none"}, "notes_on_the_results": {"notes": ["The bands are r²SCAN's, corrected by a fit to HSE06's own levels at 49 k-points. Near the edges the fit misses a point that is left out of it by about 2 meV, on average.", "The bands have a gap of 2.97 eV, against a gap of 2.42 eV in r²SCAN with spin–orbit coupling.", "Within 0.3 eV of their bottom, the conduction bands have minima at Γ (one valley).", "A null Seebeck coefficient at one doping is where the Fermi level would lie over 0.5 eV beyond the gap, which wasn't calculated.", "The remaining notes are on the crystal's structure and ground state.", "The crystal's relaxation began in space group C2 with 8 atoms in the primitive cell, and ended within 0.03 Å of the higher symmetry of space group I-4."]}, "run_times": {"this_property": ["r²SCAN single point, 2 runs (8 atoms): 8 s (48 k-points) and 17 s (192 k-points) on 4 vCPUs (AMD EPYC).", "r²SCAN single point with band energies, 2 runs (8 atoms, 48 k-points): 14 s (bands at 5 k-points) and 18 s (bands at 109 k-points) on 4 vCPUs (AMD EPYC).", "r²SCAN+SOC single point with band energies, 4 runs (8 atoms, 48 k-points): from 9 s (bands at 10 k-points) to 29 s (bands at 82 k-points) on 16 vCPUs, summing to 68 s.", "Gaussian-process model of a hybrid's correction to the bands, 3 runs: 2 s each on 4 vCPUs, summing to 6 s.", "HSE06+SOC single point with band energies, 2 runs (8 atoms, 3×3×3 k-mesh, light settings): 2.5 min (bands at 17 k-points) and 4.0 min (bands at 22 k-points) on 16 vCPUs (Intel Xeon).", "BoltzTraP2, band interpolation and Boltzmann transport (8 atoms, 14 bands, 169 irreducible k-points): 9 s on 4 vCPUs (AMD EPYC).", "BoltzTraP2, band interpolation and search for valleys (8 atoms, 14 bands, 169 irreducible k-points): 4 s on 4 vCPUs (AMD EPYC).", "Together these used 2.1 vCPU-hours."]}}